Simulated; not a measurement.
{"formula": "LiSmGe", "space_group": "P-62m", "property": "Seebeck coefficient against doping and temperature", "of": {"carriers": "holes"}, "method": {"name": "Boltzmann equation at a constant relaxation time, on r²SCAN's bands with spin–orbit coupling", "program": "VASP 6.6.1 and BoltzTraP2 26.3.1", "known_error": "In our tests on six undoped semimetals at 300 K, it had the wrong sign in four, and missed the measured coefficients by 9 to 177 μV/K. In later tests with our DFT code on ScAs and WSi₂, whose bands overlap by over 1 eV, it had the right signs, and missed their small coefficients by up to 7 μV/K. In our tests on 18 doped crystals with gaps under 1 eV in r²SCAN, it missed 76 measured coefficients by 24 μV/K in the median, and nine in ten by under 100."}, "notes": ["The bands are VASP's, with its own PAW files, since our DFT code can't give spin–orbit coupling with the PAW files that we made to hold 4f in the core. So their gap without the coupling can differ from the ground state's.", "BoltzTraP2 interpolated the bands from 199 k-points that symmetry leaves distinct, and misses further points near the edges by about 4 meV.", "Each mass is that of one parabolic band with as many holes and the same conductivity or Seebeck coefficient. Those are of the holes alone, and count the undoped crystal's own among them.", "The values without an axis are for grains of all orientations side by side.", "While one sign of carrier conducts, the coefficient depends on how the relaxation time changes with energy, and not on its length. The second set of values has scattering in proportion to the density of states, which in doped crystals missed measurements by more, nearly always falling short, and sometimes had the wrong sign. Among undoped semimetals it had the measured sign in CoSi, NbP, NbAs, TaAs and ScAs, but on r²SCAN's bands not in Fe₂VAl.", "Doping only moves the Fermi level in the static crystal's bands, which is crude at 10²¹ per cm³. Phonon drag and polarons are left out, and whether the crystal can be so doped or so heated isn't calculated.", "The remaining notes are on the crystal's structure and ground state.", "Sm is calculated as trivalent, with its 4f electrons held in the core, so their moment and levels are left out. Its PAW file is pslibrary's, regenerated with an added f projector that was set by agreement with VASP."], "caution": "Some of these results are doubtful; see the notes after them.", "structure": {"cell": {"a": 7.214, "c": 4.303}, "sites": [["Li", "3f", 0.2325, 0, 0], ["Sm", "3g", 0.5806, 0, 0.5], ["Ge", "1b", 0, 0, 0.5], ["Ge", "2c", "1/3", "2/3", 0]], "relaxed_in": "r²SCAN", "starting_structure": "a calculated one from the Materials Project"}, "values": {"net_doping_per_cm3": [1e+18, 1e+19, 1e+20, 1e+21], "seebeck_coefficient_microvolt_per_K": {"300 K": [-57, -39, 88, 54], "600 K": [-46, -40, 35, 96], "900 K": [-33, -30, 7, 117]}, "seebeck_coefficient_with_scattering_by_density_of_states_microvolt_per_K": {"300 K": [-76, -83, -54, -14], "600 K": [-60, -63, -78, -18], "900 K": [-50, -51, -62, -45]}, "seebeck_coefficient_by_axis_microvolt_per_K": {"a": {"300 K": [-16, 7, 104, 36], "600 K": [-3, 5, 75, 70], "900 K": [9, 13, 46, 94]}, "c": {"300 K": [-71, -56, 79, 64], "600 K": [-61, -56, 17, 108], "900 K": [-47, -44, -8, 127]}}, "conductivity_over_relaxation_time_1e18_per_ohm_m_s": {"300 K": [6.3, 5.9, 7.6, 39], "600 K": [12, 12, 11, 36], "900 K": [18, 18, 17, 33]}, "conductivity_over_relaxation_time_by_axis_1e18_per_ohm_m_s": {"a": {"300 K": [2.5, 2.5, 4.1, 20], "600 K": [4.7, 4.6, 5.2, 17], "900 K": [6.7, 6.6, 6.8, 15]}, "c": {"300 K": [14, 13, 15, 75], "600 K": [27, 26, 23, 72], "900 K": [40, 39, 37, 70]}}, "undoped_seebeck_coefficient_microvolt_per_K": {"300 K": -58, "600 K": -47, "900 K": -33}, "undoped_seebeck_coefficient_with_scattering_by_density_of_states_microvolt_per_K": {"300 K": -75, "600 K": -60, "900 K": -50}, "undoped_seebeck_coefficient_by_axis_microvolt_per_K": {"a": {"300 K": -19, "600 K": -4, "900 K": 9}, "c": {"300 K": -73, "600 K": -62, "900 K": -47}}, "undoped_conductivity_over_relaxation_time_1e18_per_ohm_m_s": {"300 K": 6.4, "600 K": 12, "900 K": 18}, "undoped_conductivity_over_relaxation_time_by_axis_1e18_per_ohm_m_s": {"a": {"300 K": 2.5, "600 K": 4.7, "900 K": 6.7}, "c": {"300 K": 14, "600 K": 27, "900 K": 40}}, "undoped_carriers_of_each_sign_per_cm3": {"300 K": 1.7e+19, "600 K": 5.2e+19, "900 K": 1.1e+20}, "fermi_level_below_the_valence_band_top_eV": {"300 K": [-0.01, 0.0, 0.06, 0.23], "600 K": [-0.03, -0.02, 0.02, 0.2], "900 K": [-0.05, -0.05, -0.01, 0.17]}, "conductivity_mass_in_electron_masses": {"300 K": [0.42, 0.42, 0.44, 0.73], "600 K": [0.53, 0.53, 0.55, 0.8], "900 K": [0.69, 0.69, 0.7, 0.89]}, "seebeck_mass_in_electron_masses": {"300 K": [1.3, 1.3, 1.3, 1.8], "600 K": [1.3, 1.3, 1.3, 1.8], "900 K": [1.5, 1.5, 1.6, 1.8]}, "highest_power_factor_over_relaxation_time_1e10_W_per_m_K2_s": {"300 K": 11, "600 K": 33, "900 K": 46}, "doping_at_that_power_factor_per_cm3": {"300 K": 1e+21, "600 K": 1e+21, "900 K": 1e+21}, "seebeck_coefficient_at_that_power_factor_microvolt_per_K": {"300 K": 54, "600 K": 96, "900 K": 117}, "with_a_coefficient_of_at_least_100_microvolt_per_K": {"highest_power_factor_over_relaxation_time_1e10_W_per_m_K2_s": {"600 K": 31}, "doping_at_that_power_factor_per_cm3": {"600 K": 8e+20}, "seebeck_coefficient_at_that_power_factor_microvolt_per_K": {"600 K": 100}}, "overlap_of_these_bands_eV": 0.05}, "ground_state": {"method": "r²SCAN", "program": "our DFT code", "energy_above_hull_meV_per_atom": 0, "magnetic_order_without_4f_moments": "none"}, "notes_on_the_results": {"notes": ["The undoped crystal's own electrons and holes change the coefficient by 10 μV/K or more up to 10²⁰ per cm³ at 300 K, up to 10²⁰ at 600 K and up to 10²¹ at 900 K, and the second set's often at heavier doping and lower temperature too. Those values, of which some even have their sign reversed, hang on the overlap, and on giving electrons and holes the same relaxation time. r²SCAN can close a real gap. In our DFT code and without spin–orbit coupling, HSE06 gives these bands no gap.", "The bands have an overlap of 0.05 eV, against an overlap of 0.05 eV without spin–orbit coupling. A narrow gap or an overlap can change much with the method, and these results with it. The 4f electrons of Sm are held in the core. That leaves out their moments, which would scatter the carriers, and their levels, which may lie in the gap and trap them.", "Within 0.3 eV of their top, the valence bands have maxima at a point near k = (0, 0, 0.05) (2 valleys, in one spin–orbit branch), at Γ (one valley, in one spin–orbit branch), at a point near k = (0.2, 0, 0) (6 valleys, in one spin–orbit branch, 0.02 eV lower), at Γ (one valley, 0.03 eV lower) and further off at other points. Here k is in the reciprocal axes of the conventional cell. Valleys with a barrier of under 15 meV between them count as one. Where the coupling parts the spins, a valley that is named for a point may lie beside it.", "If the real crystal has a gap, even HSE06 may leave it too narrow or closed, since the structure was relaxed without one, which can move the bonds that set it.", "The undoped values hang on the overlap, and the coefficient above all on the assumption that electrons and holes have the same relaxation time.", "The highest power factor is sought among the dopings of 10¹⁷ to 10²¹ per cm³ that give the coefficient the carriers' own sign, and leave the Fermi level within 0.5 eV of the overlap. At 300, 600 and 900 K it is still rising at one of those limits. At 300 and 600 K its coefficient is under 100 μV/K in size, so the carriers' own conduction of heat would leave a poor thermoelectric.", "The remaining notes are on the crystal's structure and ground state.", "The ground state's bands, in r²SCAN, touch or overlap only slightly, and that functional can close a real gap."]}, "run_times": {"this_property": ["VASP, r²SCAN single point, 3 runs (9 atoms): from 47 s (45 k-points, light settings) to 3.0 min (324 k-points) on 4 vCPUs (Intel Xeon), summing to 5.7 min.", "VASP, r²SCAN single point with band energies (9 atoms, 324 k-points, bands at 311 k-points): 7.2 min on 16 vCPUs (AMD EPYC).", "VASP, r²SCAN+SOC single point with band energies, 4 runs (9 atoms, 360 k-points): from 27 min (bands at 25 k-points) to 42 min (bands at 83 k-points) on 16 vCPUs, summing to 2.1 h.", "BoltzTraP2, band interpolation and Boltzmann transport (9 atoms, 18 bands, 199 irreducible k-points): 22 s on 4 vCPUs (AMD EPYC).", "BoltzTraP2, band interpolation and search for valleys (9 atoms, 18 bands, 199 irreducible k-points): 15 s on 4 vCPUs (AMD EPYC).", "Together these used 36 vCPU-hours."]}}